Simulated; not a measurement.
{"formula": "Zn2P2S6", "space_group": "C2/m", "property": "an insulator's optical gap, which is its quasiparticle gap less the exciton's binding", "method": {"name": "G₀W₀ with the Wannier–Mott model, starting from the crystal as relaxed in r²SCAN+rVV10", "program": "dft", "as_run": ["Optical gap by G₀W₀, with the Wannier–Mott model in place of the Bethe–Salpeter equation, in the DFT code, from r²SCAN's states on its structure from r²SCAN+rVV10. Spin–orbit coupling, phonons and the ions' screening are left out."], "by_quantity": ["optical gap: G₀W₀ and the Wannier–Mott model, for the lowest exciton, which may be dark or indirect; estimated for the indirect exciton, with the direct one at 3.79 eV, and with the binding by the Wannier–Mott model"], "in_general": "The lowest singlet exciton's binding energy is taken off G₀W₀'s gap from r²SCAN, which copper can make 1 eV too low. Spin–orbit coupling, phonons and the ions' screening are left out. The result missed 45 measured optical gaps above 3 eV by 0.4 eV on average, against HSE06's 0.8. It was 0.3 eV too high in d⁰ and f⁰ oxides under 5 eV, probably partly because our basis is incomplete, and averaged 0.3 too low above 5 eV. The DFT code calculates the quasiparticle levels and solves the equation. Our own scripts extrapolate both in k-points and basis, subtract the binding from the gap, and use the Wannier–Mott formula for an exciton that is too wide.", "caveats": ["No parameter was fitted to measurement, but r²SCAN is G₀W₀'s usual start here because it came nearest to measured gaps in tests, which may have included this crystal."]}, "notes": ["Optical gap by G₀W₀, with the Wannier–Mott model in place of the Bethe–Salpeter equation, in the DFT code, from r²SCAN's states on its structure from r²SCAN+rVV10. Spin–orbit coupling, phonons and the ions' screening are left out."], "caution": "Some of these results are doubtful; see the notes after them.", "values": {"optical_gap_by_G₀W₀_and_the_Wannier–Mott_model_in_eV": "3.35 (estimated for the indirect exciton, with the direct one at 3.79 eV, and with the binding by the Wannier–Mott model)", "energy_of_the_lowest_direct_exciton_by_G₀W₀_and_the_Wannier–Mott_model_in_eV": 3.79, "excess_of_the_least_direct_gap_over_the_band_gap_by_G₀W₀_before_the_exciton_in_eV": 0.44, "binding_energy_of_the_exciton_that_the_optical_gap_counts_in_eV": "0.14 (by the Wannier–Mott model)", "band_gap_by_G₀W₀_before_the_exciton_in_eV": 3.49, "is_found_to_have_a_dark_or_weak_lowest_exciton_with_no_bright_line_within_0.4_eV_(counted_as_no_if_its_brightness_isn't_calculated)": false}, "structure": {"cell": {"a": 5.946, "b": 10.297, "c": 6.758, "beta": 106.93}, "sites": [["Zn", "4g", 0, 0.1674, 0], ["P", "4i", 0.4434, 0, 0.8303], ["S", "4i", 0.2505, 0, 0.2462], ["S", "8j", 0.2474, 0.3345, 0.2474]], "relaxed_in": "r²SCAN+rVV10", "starting_structure": "a calculated one from the Materials Project"}, "notes_on_the_results": {"notes": ["Band gap by G₀W₀: 3.49 eV, indirect, from a point near k = (0.33, 1, −0.4) to Γ. The least direct gap is 3.93 eV, at a point near k = (0.27, 1, −0.32). Here k is in the reciprocal axes of the conventional cell.", "The exciton is too wide for the equation's k-meshes, so its binding there isn't settled. The Wannier–Mott model stands in, with r²SCAN's masses and an electronic permittivity of 6.05 by perturbation theory. It gives a binding energy of 0.14 eV. The exciton's brightness isn't calculated.", "Optical gap: 3.35 eV, with a numerical error of about 0.09 eV. That is an estimate of the indirect exciton's energy. Only the direct exciton is calculated, which lies at 3.79 eV, and the indirect one is taken to be bound as strongly. Light makes an indirect exciton only with a phonon, so absorption begins weakly."], "on_the_method": {"caveats": ["The exciton is too wide for the equation's k-meshes, so its binding there isn't settled. The Wannier–Mott model stands in, with r²SCAN's masses and an electronic permittivity of 6.05 by perturbation theory. It gives a binding energy of 0.14 eV.", "Optical gap: 3.35 eV, with a numerical error of about 0.09 eV. That is an estimate of the indirect exciton's energy."], "uncertainty_of_the_calculation": {"optical gap": "0.09 eV"}}}, "run_times": {"this_calculation": ["G₀W₀@r²SCAN quasiparticle energies with their ground state, 4 runs (10 atoms): from 6 s (4 k-points, 484 bands, 100 eV screening cutoff) to 31 s (4 k-points, 995 bands, 165 eV screening cutoff) on 4 vCPUs (AMD EPYC), summing to 68 s.", "G₀W₀@r²SCAN quasiparticle energies with their ground state, 2 runs (10 atoms): 21 s (4 k-points, 1,927 bands, 260 eV screening cutoff) and 24 s (4×4×4 k-mesh, 484 bands, 100 eV screening cutoff) on 16 vCPUs (AMD EPYC).", "r²SCAN+rVV10 single point with band energies (10 atoms, 48 k-points, bands at 24 k-points): 5 s on 4 vCPUs (AMD EPYC).", "r²SCAN single point, 2 runs (10 atoms): 4 s (48 k-points) and 12 s (192 k-points) on 4 vCPUs.", "r²SCAN single point with band energies, 5 runs (10 atoms): from 8 s (192 k-points, bands at 22 k-points) to 14 s (48 k-points, bands at 119 k-points) on 4 vCPUs, summing to 56 s.", "r²SCAN single point with band energies (10 atoms, 192 k-points, bands at 53 k-points): 7 s on 16 vCPUs (AMD EPYC).", "r²SCAN DFPT permittivity and Born charges with their ground state (10 atoms, 108 k-points, 160-point k-mesh for the field's response in a reduced basis, 960-point k-mesh for the sum of the electric susceptibility): 1.8 min on 16 vCPUs (AMD EPYC).", "BSE@r²SCAN singlet and triplet excitons with their ground state and RPA screening, 4 runs (10 atoms, 6 valence and 5 conduction bands, 159 empty bands in the screening, 50 eV screening cutoff): from 28 s (48 k-points) to 3.9 min (196 k-points) on 16 vCPUs (AMD EPYC), summing to 5.9 min.", "Together these used 2.5 vCPU-hours."]}}